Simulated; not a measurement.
{"property": "binding energies and charge levels of a defect pair", "host": "crystalline InGaZnO₄, with Ga and Zn ordered in rows", "formula": "InGaZnO4", "space_group": "P2/m", "defect": "Al on a site of Ga next to a vacancy of O", "symbol": "Al_Ga–v_O", "method": "The defects' values and the gaps are calculated by DFT, and not measured. The main ones are the hybrid HSE06's, with PBE0's and r²SCAN's beside them where those were obtained. The program is the DFT code, a plane-wave PAW code, at 420 eV, with one mean-value k-point in each supercell. In every functional the cell is held at r²SCAN's lattice, and the host's sites and the distances between them are r²SCAN's. At each charge r²SCAN relaxed many starts in the small cell (sites, bonds made or broken, spins and random moves), and the best of those in the main cell. HSE06 then relaxed the best few at the charges that might be stable, with further starts where a carrier might settle on one atom. PBE0, whose gap is wider, relaxed HSE06's lowest states again. Charged cells have Kumagai and Oba's correction (Phys. Rev. B 89, 195205), by our own code, with the static permittivity. Band edges are the perfect crystal's in the same functional, a hybrid's from a coarse mesh plus r²SCAN's change to a fine one, and they aren't shifted to the measured gap. As a check of the size, r²SCAN's lowest structures were relaxed again in the large cell. There is no spin–orbit coupling, dispersion term or vibrational energy. Each run's spin is collinear and fixed. Open shells with no net spin were tried only on dangling bonds in a covalent crystal, or where some moments had turned over by themselves. Holes on separate anions were mostly tried only with parallel spins, so their net spin is undecided.", "known_error": "Against 60 measured levels of pairs, most of them in Si and none a deep one in an oxide, this method's HSE06 missed by 0.09 eV on average and by at most 0.42, so close levels or spins may be in the wrong order, and 14 of the 60 came out metastable or at or beyond a band's edge. Against 18 measured binding energies HSE06 missed by 0.21 eV on average and by at most 0.74, nearly always binding too strongly. Other functionals' values weren't checked against measurements. Levels in wide-gap oxides and nitrides are probably less sure, since they move with the share of exact exchange. The large cell moved about 95% of r²SCAN's levels and bindings by 0.09 eV or less, though it tends to move a layered host's further. Searching 61 defects again, with three times the random moves, found a lower state in HSE06 for 5 of them, by 0.2 to 0.5 eV, and at 7 of 183 stable charges.", "definitions": "The two parts are nearest neighbours of their kinds of site, and an interstitial lies beside its partner or on an atom beside it. A binding energy is the separate parts' energy less the pair's, so it's positive where they attract. At a fixed charge the parts share it in the cheapest way that their counted states allow, which may leave a hole (h⁺) or an electron (e⁻) to the crystal. At a given Fermi level each has its own stable charge, and electrons come and go at that level. A neutral defect is the lowest of its neutral state and its charged ones with their carriers given to the crystal, at the band's edge or self-trapped. Each charge has the lowest sites, shape and spin that were found for it, so a level may join states on unlike sites. Levels are thermodynamic. Stable charges, structures and unlabelled values are HSE06's. A level at or just beyond an edge is of a localised state, and may lie inside the real gap, above all where HSE06's is too narrow. Another functional's values are for the same charges, from its own valence band, and may lie outside its own gap. They're left out where no such state was obtained in it, or its lowest isn't counted. A state isn't counted if a carrier has over 30% of its weight spread on the far half of the atoms, so shallow, hydrogen-like levels are missing, and such a donor or acceptor shows as charged across the gap. Nor is one in which the host breaks down at an extreme charge, by joining its anions with more holes than the parts bring or by further atoms leaving their sites, though most that have a milder charge's shape do count, as do most pairs with v_O at +2. Such states weren't searched in full. A state's energy is its cell's less the perfect cell's, with its electrons exchanged at the valence band's top and no reservoir for its atoms. Its nearest atoms are in Å from its middle. An atom's moment is the spin in its share of the cell, which can be a neighbour's dangling bond's. A small v is a vacancy.", "notes_with_values_in_HSE06_unless_they_name_another_method": [], "band_gap_eV": {"HSE06": 2.98, "PBE0": 3.68, "r2SCAN": 1.78}, "binding_energies": {"at_fixed_charge": [{"reaction": "Al_Ga(0) + v_O(+2) → Al_Ga–v_O(+2)", "binding_eV": {"HSE06": 0.1, "PBE0": 0.09, "r2SCAN": 0.08, "r2SCAN_in_the_large_cell": 0.08}}, {"reaction": "Al_Ga(0) + v_O(0) → Al_Ga–v_O(0)", "binding_eV": {"HSE06": 0.07, "PBE0": 0.06, "r2SCAN": 0.08, "r2SCAN_in_the_large_cell": 0.08}}], "by_fermi_level_in_HSE06": [{"fermi_level": "the valence band's top", "reaction": "Al_Ga(0) + v_O(+2) → Al_Ga–v_O(+2)", "binding_eV": {"HSE06": 0.1}}, {"fermi_level": "mid-gap", "reaction": "Al_Ga(0) + v_O(+2) → Al_Ga–v_O(+2)", "binding_eV": {"HSE06": 0.1}}, {"fermi_level": "the conduction band's bottom", "reaction": "Al_Ga(0) + v_O(0) → Al_Ga–v_O(0)", "binding_eV": {"HSE06": 0.07}}], "between_neutral_defects_in_HSE06": {"binding_eV": {"HSE06": 0.07}, "with_their_carriers_in_the_crystal": []}}, "stable_charges_in_HSE06": [2, 0], "charge_transition_levels": [{"transition": "(+2/0)", "above_valence_band_eV": {"HSE06": 2.54, "PBE0": 2.93, "r2SCAN": 1.5, "r2SCAN_in_the_large_cell": 1.46}, "below_conduction_band_in_HSE06_eV": 0.44}], "levels_of_metastable_charges_between": [{"transition": "(+2/+1)", "above_valence_band_eV": {"HSE06": 2.85, "r2SCAN": 1.8}, "below_conduction_band_in_HSE06_eV": 0.13}, {"transition": "(+1/0)", "above_valence_band_eV": {"HSE06": 2.23, "r2SCAN": 1.19}, "below_conduction_band_in_HSE06_eV": 0.75}], "parts_alone": {"Al_Ga": {"stable_charges_in_HSE06": [0], "charge_transition_levels": []}, "v_O": {"stable_charges_in_HSE06": [2, 0], "charge_transition_levels": [{"transition": "(+2/0)", "above_valence_band_eV": {"HSE06": 2.53, "PBE0": 2.91, "r2SCAN": 1.49, "r2SCAN_in_the_large_cell": 1.46}, "below_conduction_band_in_HSE06_eV": 0.46}], "levels_of_metastable_charges_between": [{"transition": "(+2/+1)", "above_valence_band_eV": {"HSE06": 2.71, "PBE0": 3.1, "r2SCAN": 1.68, "r2SCAN_in_the_large_cell": 1.62}, "below_conduction_band_in_HSE06_eV": 0.27}, {"transition": "(+1/0)", "above_valence_band_eV": {"HSE06": 2.34, "PBE0": 2.72, "r2SCAN": 1.31, "r2SCAN_in_the_large_cell": 1.3}, "below_conduction_band_in_HSE06_eV": 0.64}]}}, "states": [{"method": "HSE06", "charge": 2, "stable_for_fermi_levels_eV": [0.0, 2.54], "net_spin_μB": 0, "structure": "One Al lies 0.37 Å from a 5-fold site of Ga, with 4 O at 1.73 to 1.81 Å. A 4-fold site of O is empty, 2.31 Å from the Al.", "energy_eV": {"HSE06": 3806.461}, "of_which_Kumagai_Oba_correction_eV": 0.334, "nearest_atoms": ["Al 0.01 0.01 -1.16", "O 1.42 0.82 -0.58", "O -1.49 0.89 -0.84", "O 0.02 -1.73 -0.83", "O 0.08 0.05 -2.96", "In 1.81 1.05 2.35", "In -1.80 1.02 2.46", "In -0.02 -2.08 2.48", "O 1.55 -0.89 3.19", "O 0.00 1.79 3.19", "O -1.62 -0.94 3.34", "Ga 1.65 0.95 -3.50", "Zn -0.05 -1.94 -3.46", "Zn -1.71 0.93 -3.47"], "next_state_found": {"method": "HSE06", "higher_by_eV": {"HSE06": 0.47}, "net_spin_μB": 0, "structure": "One Al lies on a 5-fold site of Ga, with 4 O at 1.76 to 1.80 Å. A 4-fold site of O is empty, 2.30 Å from the Al."}}, {"method": "HSE06", "charge": 1, "stable_for_fermi_levels_eV": null, "net_spin_μB": 1, "structure": "One Al lies 0.36 Å from a 5-fold site of Ga, with 4 O at 1.73 to 1.82 Å. A 4-fold site of O is empty, 2.30 Å from the Al. Its largest moments, in μB, are 0.17 on In and 0.16 on In.", "energy_eV": {"HSE06": 3809.311}, "of_which_Kumagai_Oba_correction_eV": 0.053}, {"method": "HSE06", "charge": 0, "stable_for_fermi_levels_eV": [2.54, 2.98], "net_spin_μB": 0, "structure": "One Al lies on a 5-fold site of Ga, with 4 O at 1.76 to 1.79 Å. A 4-fold site of O is empty, 2.44 Å from the Al.", "energy_eV": {"HSE06": 3811.544}, "of_which_Kumagai_Oba_correction_eV": 0, "nearest_atoms": ["Al -0.01 -0.01 1.22", "Ga 1.41 0.81 -1.57", "Zn -0.03 -1.66 -1.61", "Zn -1.47 0.81 -1.61", "O 1.44 0.83 0.68", "O -0.02 -0.01 2.99", "O -1.48 0.89 0.74", "O 0.03 -1.73 0.74", "O 1.61 0.93 -3.53"]}], "search": {"charges_tried": [-2, -1, 0, 1, 2], "r2SCAN_relaxations_in_the_small_cell": 206, "r2SCAN_relaxations_in_the_main_cell": 19, "HSE06_relaxations": 5}, "host_crystal": {"lattice": "relaxed in r²SCAN", "primitive_cell_Å": ["6.6339 0.0247 0.0277", "-1.6478 2.8541 0.0000", "1.6985 0.9806 8.6079"], "atoms_Å": ["Ga 1.6543 2.8578 0.0470", "In 1.6927 2.8800 5.5759", "Ga 0.0327 1.9216 2.4968", "O 1.6350 2.8467 2.2002", "O 0.0520 1.9327 0.3436", "O 6.6606 1.9428 4.4664", "O 5.0066 0.9878 6.7130", "Zn 1.6929 0.9774 8.5639", "In 5.0097 2.8923 5.5897", "Zn 3.3403 1.9285 2.5878", "O 5.0529 2.9173 2.3209", "O 3.2680 1.8868 0.2505", "O 3.3670 1.9440 4.5695", "O 1.6662 0.9620 6.5822"], "static_permittivity_in_r2SCAN_xx_yy_zz": [9.2, 9.1, 17.2], "supercells": {"small": {"atoms": 84, "nearest_image_Å": 9.9}, "main": {"atoms": 168, "nearest_image_Å": 13.2, "matrix": [[-2, -3, 1], [0, 3, -1], [-1, -3, -1]], "k_point": [0.147, 0.187, -0.292]}, "large": {"atoms": 336, "nearest_image_Å": 17.3}}}, "run_times": ["search of many r²SCAN relaxations, four at a time, in the small cell, 9 runs (83 to 84 atoms): 554 to 1,456 s each on 16 vCPUs (AMD EPYC).", "r²SCAN relaxation, in the main cell, 23 runs: 79 to 295 s each on 8 vCPUs (AMD EPYC, Intel Xeon).", "HSE06 band edges, in the primitive cell (14 atoms): 20 s on 32 vCPUs (AMD EPYC).", "r²SCAN band edges, in the primitive cell, 2 runs (14 atoms): 8 to 75 s each on 32 vCPUs (AMD EPYC).", "HSE06 relaxation, in the main cell, 6 runs: 7 to 12 s each on one H100.", "r²SCAN relaxation, in the large cell: 64 s on 32 vCPUs (AMD EPYC).", "r²SCAN relaxation, in the large cell, 2 runs: 7 to 8 s each on one H100.", "PBE0 relaxation, in the main cell, 3 runs: 7 s each on one H100.", "PBE0 band edges, in the primitive cell (14 atoms): 19 s on 32 vCPUs (AMD EPYC)."]}